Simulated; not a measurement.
{"formula": "CaMnSnO4", "space_group": "Imma", "property": "phonon spectrum", "method": {"name": "harmonic phonons by finite displacements in r²SCAN+U", "program": "The DFT code for the forces and phonopy 4.13 for the interpolation, with our own scripts for the force constants and sums", "known_error": "In our tests of r²SCAN on magnetic insulators, mostly with a U, the highest optical frequency at Γ, without any longitudinal shift, was typically 1% from the measured one and at worst 35% (17 crystals), and the entropy, which lacks the spins' part, up to 22% too low (4)."}, "notes": ["The force constants are from frozen waves at 5 distinct wavevectors, on a superlattice that is at least 12 Å across.", "The LO–TO splitting is from Born charges and ε∞ found by perturbation theory with PBEsol+U, on the crystal as relaxed in PBEsol+U, with a U of 3.9 eV on Mn, so the longitudinal modes and the highest frequency are less sure than the rest.", "The optical frequencies at Γ are without the shift of the longitudinal modes.", "The sums over the modes are given whether or not the crystal survives to each temperature, and leave out anharmonicity, thermal expansion and the spins' part.", "An instability between the calculated wavevectors could be missed, as could a weak one to a uniform strain.", "The Debye temperature is that of a Debye spectrum with the same mean frequency, and can lie far from the usual one, which rests on the sound waves.", "The dispersion's lines are in the reciprocal axes of the conventional cell, and run from Γ up to the wave that doubles the primitive cell. A point with * is interpolated, which is least sure for the lowest branches, and can make a real mode imaginary. At ζ = 0 the longitudinal modes have their shift for that direction.", "Wavevectors q are in the reciprocal axes of the conventional cell.", "The values leave out spin–orbit coupling.", "The remaining notes are on the crystal's structure and ground state.", "In our tests on oxides of divalent Mn or Ni, the gap in r²SCAN with a U was mostly too narrow, by up to 1.8 eV.", "r²SCAN+U can choose the wrong magnetic order, or give one to a crystal that really has none."], "structure": {"cell": {"a": 6.379, "b": 6.423, "c": 9.354}, "sites": [["Ca", "4e", 0, 0.25, 0.613], ["Mn", "4a", 0, 0, 0], ["Sn", "4c", 0.25, 0.25, 0.25], ["O", "8h", 0, 0.0333, 0.2446], ["O", "8i", 0.2288, 0.25, 0.0323]], "relaxed_in": "r²SCAN+U (U = 1.7 eV on Mn)", "starting_structure": "a calculated one from the Alexandria database"}, "values": {"has_imaginary_modes": false, "highest_frequency_cm-1": 662, "optical_frequencies_at_gamma_cm-1": [102, 115, 116, 151, 162, 165, 167, 183, 184, 185, 192, 228, 240, 253, 276, 288, 290, 312, 313, 323, 326, 346, 350, 355, 366, 409, 430, 441, 441, 470, 479, 487, 490, 503, 534, 552, 586, 608, 632], "highest_longitudinal_frequency_at_gamma_cm-1": 662, "frequencies_at_zone_boundary_cm-1": {"q = (0, 1/2, 1/2)": [55, 56, 112, 113, 121, 136, 145, 147, 170, 185, 188, 196, 204, 222, 241, 256, 256, 258, 274, 288, 295, 316, 321, 340, 353, 356, 360, 403, 408, 425, 446, 472, 472, 484, 492, 508, 534, 554, 560, 581, 633, 642], "q = (0, 0, 1)": [56, 70, 102, 126, 136, 155, 156, 157, 157, 165, 183, 190, 217, 220, 221, 244, 252, 256, 270, 270, 306, 310, 334, 343, 354, 362, 362, 400, 430, 449, 460, 460, 461, 470, 487, 512, 556, 575, 577, 579, 595, 651], "q = (1/2, 0, 1/2)": [66, 74, 99, 101, 102, 142, 154, 162, 164, 178, 188, 190, 225, 226, 229, 230, 251, 252, 268, 279, 280, 300, 317, 349, 359, 395, 396, 398, 433, 434, 435, 449, 478, 480, 484, 508, 520, 552, 593, 603, 613, 632], "q = (1/2, 1/2, 0)": [79, 79, 108, 108, 138, 138, 164, 164, 170, 170, 190, 190, 212, 212, 232, 232, 261, 261, 278, 278, 307, 307, 316, 316, 365, 365, 400, 400, 420, 420, 458, 458, 487, 487, 517, 517, 529, 529, 588, 588, 620, 620]}, "dispersion_cm-1": {"(ζ, 0, 0)": {"ζ = 0": [0, 0, 0, 102, 115, 116, 151, 162, 165, 167, 183, 184, 185, 192, 228, 240, 253, 276, 288, 293, 312, 313, 323, 326, 346, 350, 366, 406, 430, 441, 441, 470, 479, 487, 490, 503, 532, 534, 586, 591, 608, 632], "ζ = 1/2*": [51, 90, 103, 105, 110, 149, 152, 163, 166, 167, 184, 190, 201, 221, 226, 244, 256, 266, 267, 274, 279, 318, 331, 334, 336, 382, 408, 410, 419, 422, 454, 455, 478, 480, 480, 511, 536, 559, 586, 598, 618, 619], "ζ = 1": [56, 70, 102, 126, 136, 155, 156, 157, 157, 165, 183, 190, 217, 220, 221, 244, 252, 256, 270, 270, 306, 310, 334, 343, 354, 362, 362, 400, 430, 449, 460, 460, 461, 470, 487, 512, 556, 575, 577, 579, 595, 651]}, "(0, ζ, 0)": {"ζ = 0": [0, 0, 0, 102, 115, 116, 151, 162, 165, 172, 183, 184, 185, 192, 228, 253, 261, 276, 290, 312, 313, 321, 323, 326, 350, 355, 366, 378, 409, 430, 441, 441, 470, 479, 487, 503, 534, 552, 586, 600, 608, 632], "ζ = 1/2*": [43, 88, 112, 125, 129, 133, 137, 139, 155, 176, 185, 189, 219, 232, 237, 251, 258, 259, 270, 294, 305, 311, 327, 345, 347, 351, 361, 404, 406, 418, 444, 473, 478, 481, 494, 502, 538, 554, 581, 593, 603, 642], "ζ = 1": [56, 70, 102, 126, 136, 155, 156, 157, 157, 165, 183, 190, 217, 220, 221, 244, 252, 256, 270, 270, 306, 310, 334, 343, 354, 362, 362, 400, 430, 449, 460, 460, 461, 470, 487, 512, 556, 575, 577, 579, 595, 651]}, "(0, 0, ζ)": {"ζ = 0": [0, 0, 0, 102, 115, 116, 151, 165, 167, 167, 183, 184, 185, 192, 228, 240, 253, 288, 290, 311, 312, 318, 323, 326, 346, 350, 355, 409, 422, 430, 441, 443, 470, 479, 487, 490, 503, 552, 578, 586, 632, 662], "ζ = 1/2*": [46, 57, 97, 101, 120, 124, 154, 154, 160, 176, 176, 184, 196, 219, 222, 235, 259, 274, 293, 298, 298, 317, 325, 339, 342, 354, 360, 405, 429, 438, 448, 451, 466, 477, 489, 504, 523, 552, 578, 584, 626, 655], "ζ = 1": [56, 70, 102, 126, 136, 155, 156, 157, 157, 165, 183, 190, 217, 220, 221, 244, 252, 256, 270, 270, 306, 310, 334, 343, 354, 362, 362, 400, 430, 449, 460, 460, 461, 470, 487, 512, 556, 575, 577, 579, 595, 651]}}, "density_of_states": {"bin_width_cm-1": 40, "percent_of_modes": [0, 3, 7, 8, 10, 7, 10, 7, 7, 5, 6, 8, 7, 4, 4, 5, 1]}, "mean_frequency_cm-1": 324, "mean_frequency_by_element_cm-1": {"Ca": 239, "Mn": 184, "Sn": 204, "O": 410}, "debye_temperature_of_the_mean_frequency_K": 621, "widest_gap_cm-1": 0, "zero_point_energy_meV_per_atom": 60.2, "vibrational_free_energy_meV_per_atom": {"50 K": 60, "100 K": 59, "200 K": 49, "298 K": 32, "600 K": -58, "1000 K": -235}, "vibrational_entropy_J_per_K_mol_atoms": {"50 K": 1.2, "100 K": 4.8, "200 K": 13.2, "298 K": 20.5, "600 K": 35.9, "1000 K": 48.1}, "isochoric_heat_capacity_J_per_K_mol_atoms": {"50 K": 2.8, "100 K": 8.2, "200 K": 16.1, "298 K": 19.9, "600 K": 23.5, "1000 K": 24.4}, "isochoric_specific_heat_at_298_K_J_per_g_K": 0.503, "mean_on_site_force_constant_N_per_m": {"Ca": 162, "Mn": 130, "Sn": 406, "O": 176}, "rms_displacement_along_one_axis_at_298_K_Å": {"Ca": 0.085, "Mn": 0.089, "Sn": 0.07, "O": 0.089}, "rms_displacement_along_one_axis_at_0_K_Å": {"Ca": 0.047, "Mn": 0.045, "Sn": 0.032, "O": 0.057}, "rms_displacement_by_axis_at_298_K_Å": {"Ca": {"a": 0.087, "b": 0.087, "c": 0.08}, "Mn": {"a": 0.086, "b": 0.09, "c": 0.091}, "Sn": {"a": 0.064, "b": 0.075, "c": 0.07}, "O": {"a": 0.085, "b": 0.093, "c": 0.088}}}, "ground_state": {"method": "r²SCAN+U", "program": "dft", "energy_above_hull_meV_per_atom": 52, "magnetic_order": "antiferromagnetic"}, "notes_on_the_results": {"notes": ["The zone's boundary is listed only where a wave doubles the cell. The softest mode there has 54% of its kinetic energy on Sn, 23% on O and 13% on Mn, and moves the atoms mostly along a.", "The spectrum has no gap wider than 6 cm⁻¹.", "The forces are those of its calculated antiferromagnetic order at 0 K."]}, "run_times": {"this_property": ["r²SCAN+U single point, 66 runs (spin-polarised): from 17 s (28 atoms, 64 k-points) to 52 s (56 atoms, 32 k-points) on 16 vCPUs (AMD EPYC), summing to 38 min.", "PBEsol+U single point (28 atoms, 24 k-points, spin-polarised): 16 s on 4 vCPUs (AMD EPYC).", "PBEsol+U single point, 2 runs (28 atoms, spin-polarised): 13 s (96 k-points) and 16 s (128 k-points) on 16 vCPUs (AMD EPYC).", "PBEsol+U relaxation (28 atoms, 75 k-points, spin-polarised, 6 steps): 18 s on 16 vCPUs (AMD EPYC).", "PBEsol+U single point with band energies, 2 runs (28 atoms, 96 k-points, spin-polarised): 16 s (bands at 15 k-points) and 40 s (bands at 94 k-points) on 16 vCPUs (AMD EPYC).", "PBEsol+U DFPT permittivity and Born charges with their ground state (28 atoms, 72 k-points, further k-points of its own for the field's response, spin-polarised): 1.7 min on 16 vCPUs (AMD EPYC).", "phonopy, phonon spectrum and thermal properties from given force constants (14 atoms): 9 s on 4 vCPUs (AMD EPYC).", "phonopy, phonon density of states from given force constants (14 atoms): 5 s on 4 vCPUs (AMD EPYC).", "phonopy, phonon dispersion from given force constants (14 atoms): 2 s on 4 vCPUs (AMD EPYC).", "Together these used 11 vCPU-hours."]}}